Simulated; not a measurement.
{"formula": "Ca2CdNpO6", "space_group": "R3", "property": "magnetic ordering temperature, exchange couplings and magnons", "method": {"name": "r²SCAN+U (U = 1 eV on Np) fit to collinear orders' energies, with a classical Monte Carlo", "program": "The DFT code and UppASD 6.0.2", "known_error": "Our tests had too few crystals with such spins to give its error."}, "notes": ["These values belong to the calculated collinear order, which may well not be the real one, and another order would have others.", "The couplings are from the energies of collinear orders, with the relaxed crystal held. 12 runs were made, in cells of up to 40 atoms. The k-meshes have 16 to 36 points.", "The Curie–Weiss temperature is much rougher than an ordering temperature, and can have the wrong sign where couplings compete.", "With the same couplings, quantum spins S would have mean-field and Curie–Weiss temperatures (S + 1)/S times as large as these classical ones.", "With a U the couplings and magnons may still be too strong. Classical spins order too low, which can hide that in the temperature.", "The remaining notes are on the crystal's structure and ground state.", "The ground state's moments on neptunium are the spins alone, without the orbital moments that spin–orbit coupling brings. The real moments on neptunium, and their order, may be quite different, or they may vanish.", "With spin–orbit coupling a gap in r²SCAN+U is usually too narrow, so it needn't be nearer the real one than the gap without.", "r²SCAN+U can choose the wrong magnetic order, or give one to a crystal that really has none."], "caution": "Some of these results are doubtful; see the notes after them.", "values": {"neel_temperature_K": null}, "structure": {"cell": {"a": 5.775, "c": 14.811}, "sites": [["Ca", "3a", 0, 0, 0], ["Ca", "3a", 0, 0, 0.4922], ["Cd", "3a", 0, 0, 0.2174], ["Np", "3a", 0, 0, 0.7087], ["O", "9b", 0.001, 0.3863, 0.4456], ["O", "9b", 0.0679, 0.6925, 0.2874]], "relaxed_in": "r²SCAN+U (U = 1 eV on Np)", "starting_structure": "a calculated one from the Alexandria database"}, "ground_state": {"method": "r²SCAN+U", "program": "dft", "energy_above_hull_meV_per_atom": 31, "magnetic_order": "antiferromagnetic", "kind_of_order_is_decided_in_this_method": false}, "notes_on_the_results": {"notes": ["Because of the f moments of Np, none of the figures below is given as a value.", "They are fitted to E = −Σ J e·e over pairs of unit vectors, so a positive J favours parallel spins. There are 3 couplings, out to 8.3 Å, which take in those of longer bonds. The fit misses the energies by 0.00 meV per spin, where those energies span 0.50 meV per spin. The spins are Np 1.0 μB, by the orders' net moments. Spin–orbit coupling is left out, and the functional describes the f moments of Np badly, so what follows may be far from the truth.", "The chief couplings in meV, each with the first atom's number of such neighbours and how their spins lie: Np–Np −0.01 (6 at 5.78 Å, parallel), −0.08 (6 at 5.96 Å, opposed), 0.00 (6 at 8.30 Å, opposed).", "All of one atom's couplings add up to: Np +0.43 meV. In such a sum each counts as positive where it favours this order. In the model, parallel spins lie 0.50 meV per spin above this order, with the structure held.", "In the model this order is stable against every small turn, so no spiral, canting or other order lies lower.", "In a classical Monte Carlo (UppASD) it orders at 1.1 K, against 1.7 K in mean field. The Curie–Weiss temperature is −2.2 K for these classical spins.", "Magnons, by UppASD's linear spin-wave theory without anisotropy: their band is 1.00 meV wide, and long waves travel at 0.75 km/s in the fastest direction and 0.29 in the slowest.", "The remaining notes are on the crystal's structure and ground state.", "The magnetic order is undecided, since the lowest states are too close to rank with confidence.", "The gap depends on the order: in r²SCAN+U and on the same k-points, another state, with a net moment of 1.0 μB per formula unit, has a gap that is 0.22 eV narrower."]}, "run_times": {"this_property": ["r²SCAN+U single point, 2 runs (20 atoms, 32 k-points, spin-polarised): 35 to 40 s each on 4 vCPUs (Intel Xeon).", "r²SCAN+U single point, 10 runs (spin-polarised): from 30 s (20 atoms, 32 k-points) to 1.7 min (40 atoms, 16 k-points) on 16 vCPUs, summing to 9.9 min.", "UppASD, classical Heisenberg Monte Carlo temperature scan with the model's ground state and spin waves (2 spins and 18 couplings per cell, supercells of some thousands of spins): 27 s on 16 vCPUs (AMD EPYC).", "Together these used 2.8 vCPU-hours."]}}